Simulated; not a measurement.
{"step": "Ir(CH2CHCH2)(CO)3* → Ir(CH2CHCH)(CO)3* + H*", "covered_by": "NH*, 14 in the cell, or 7.7 a nm²", "face": "Ir(211)", "about": "Part of a network of reactions for the thermal atomic layer deposition of Ir on itself. The slab was cut from the crystal at rev-vdW-DF2's lattice (a = 3.859 Å), and is 8.5 Å thick, with its lowest 50% of atoms held. It has (111) terraces three atoms wide, between (100) steps. In rev-vdW-DF2's tests of this slab with Cl, CO and an adatom, a finer k-mesh than the energies' moved an energy of adsorption by up to 0.008 eV (0.4%), a wider cell (where the site was the same) by 0.009 eV (0.5%), and more held layers by 0.02 eV (1.2%), where the percentages are of those energies' mean size.", "method": "Plane-wave PAW DFT in our DFT code. rev-vdW-DF2 made the structures and vibrations, from starts that learned potentials proposed, and r²SCAN+rVV10, optB88-vdW and RPBE are single points on those structures. optB88-vdW is close kin to rev-vdW-DF2, so their agreement shows little. RPBE has no dispersion, so it binds large fragments too weakly, to the slab and to each other. A star marks what is adsorbed. Energies are electronic, with no zero-point energy unless they say so. PET-MAD ran with D3 dispersion. The slab is Ir120, with its lowest 60 atoms held, in a cell of 1.82 nm² by 25 Å, with a dipole correction. Its k-mesh is 2×2 shifted for structures and 2×2 shifted for energies, which are extrapolated from a Gaussian smearing of 0.2 eV. Each energy had a search for lower electronic states. rev-vdW-DF2's also tested for a magnet, and the other methods have spin only where it found one. In a bond or a structure the slab's atoms are marked (s) and the layer's (l), and z is from the slab's highest atom under the layer alone. Atoms count as bonded within 1.22 times the sum of their covalent radii plus 0.1 Å, and hollows of different stacking aren't told apart. Wavenumbers are with the slab held still, so by the reduced mass the stretch of a bond to one of its atoms is too low, by up to about half where that atom is much the lighter. The layer is held still too, so the stretch of a heavy atom's bond to one of its light atoms can be several times too low. The layer's copies are spectators, and whatever the equation names is added to them. Every structure has that same count, which stay whole on the slab but are arranged anew, and its energy is taken against the layer alone, as its own search arranged it, which needn't be the lowest way. What is added can squeeze the spectators into the rest of a small cell, which can cost more than on a wide face at this coverage. Only a metal atom that is added, bare or in a complex, may bond to spectators, and not if one of its ligands is their like. Any other bond to one counts as another species, and so as another step. Whether such a layer would form, or last at a process's temperature, isn't tested here. Each reactant and product is at its lowest found, in a cell of its own with the whole layer. But Ir(CH2CHCH2)(CO)3* was sought by landing the free molecule, so a lower form may lie behind a barrier. A path may pass through such a form, and the values still count from the given one.", "the_layer_alone_in_rev-vdW-DF2": {"copies_by_their_bonds": {"N to 2 Ir": 7, "N to 3 Ir": 7}}, "search": "The learned potential PET-MAD began 18 scans and 40 guesses with the bonds half made, tried tops in 64 further arrangements of the spectators, and refined the lowest. Another search began from a low pose of Ir(CH2CHCH2)(CO)3* that DFT had relaxed. DFT tried only the lowest few paths, and a lower one may exist. Moves between sites, of the spectators too, are taken to be faster than the step.", "known_errors": ["Against 15 barriers of small molecules on Ru, Rh, Ir and NiAl, derived from measurements (three are those of functionals that match molecular beams, one of them RPBE), the mean absolute error was 0.41 eV (46% of the mean size) in rev-vdW-DF2, 0.50 (55%) in r²SCAN+rVV10, 0.35 (39%) in optB88-vdW and 0.16 (18%) in RPBE. On average rev-vdW-DF2 put the 7 from the gas 0.56 eV (77%) too low, the 5 splittings on the surface 0.29 eV (31%) too low and the 3 recombinations 0.28 eV (22%) too high. In rev-vdW-DF2, 29 differences between them of over 0.2 eV (0.87 on average) were 58% off, and 86% had the right sign. So rev-vdW-DF2 missed our pass mark (0.2 eV and 25%, with differences under 50% off and 85% right in sign). RPBE met it. Trends between faces are barely tested. No measured case had a halogen, a precursor or a large ligand, or was on Mo or a silicide.", "In all 26 whole reactions that were checked against tabulated enthalpies (of metal halides, carbonyls and RuO₄), all four methods put the way from the gaseous precursor to the film too far uphill, by a mean 1.6 to 1.9 eV a molecule (47% to 57% of the mean size). Their spread doesn't show this error, and how it's shared among the steps is unknown.", "That check is of clean faces. Among spectators only two values were checked, water's binding among O on Ru and CO's barrier to burning among O on Rh (with 0.44 of a layer, against the measured 0.5), and the mean absolute error was 0.18 eV (20% of the mean size) in rev-vdW-DF2, 0.33 (37%) in r²SCAN+rVV10, 0.18 (21%) in optB88-vdW and 0.27 (30%) in RPBE. These are too few for a pass.", "A lower arrangement may exist. A fragment that is no step's reactant has seldom had such a start.", "Of 161 random states and tops on covered faces, a search twice as long from another seed found one lower by over 0.1 eV for 29 (18%), by 1.12 eV at most, and only a higher one for 25. It found one for 1 of the 2 that had none.", "In 14 random cases with no spin in the narrower cells, VASP's r²SCAN+rVV10 gave the saddles' heights over their two ends within 0.008 eV of this program's on average (1.0% of their mean size), and 0.04 eV at worst."], "outcome": "The top is a saddle that was converged on DFT's forces, with a negative curvature along its mode. DFT relaxations from its two sides gave the structures before and after it. Those could stop at 0.05 eV/Å, so either may be a shelf and no true minimum.", "top_above_the_reactants_eV": {"covered": {"rev-vdW-DF2": 1.04, "r²SCAN+rVV10": 1.0, "optB88-vdW": 1.08, "RPBE": 1.12, "range": "0.12 eV, 11% of their mean size (0.08 eV without RPBE)"}}, "top_above_the_free_molecule_eV": {"covered": {"rev-vdW-DF2": -2.05, "r²SCAN+rVV10": -2.8, "optB88-vdW": -1.89, "RPBE": 0.94, "range": "3.74 eV, 195% of their mean size (0.91 eV without RPBE)", "signs": "differ, but only by RPBE's"}}, "entrance": "PET-MAD pressed the molecule through the layer onto the slab and lifted it off in several ways, and DFT relaxed only the highest point of the lowest one or two, with the height of its centre held and springs that keep its bonds from stretching far, which can raise it. A point whose layer then moved by over 0.8 Å is passed over, so the easiest way in may be lower. It lay 4.7 Å from the slab, and at -0.18 eV against the free molecule in rev-vdW-DF2. So no clear barrier over the gas was seen, but the potential may hide one further in. The layer moved by up to 0.5 Å in that relaxation, so a point further in may lie higher.", "rates": {"about": "By transition-state theory, at kT/h over the highest in free energy of the top and the two sides, with no tunnelling, diffusion or count of equivalent paths. Where two fragments meet, a constant is per site, and is to be multiplied by both coverages. The adsorbate's atoms vibrate harmonically on a rigid slab, with imaginary modes and those under 50 cm⁻¹ raised to that, which understates the entropy of what is loosely bound. They leave out the layer's own vibrations and the entropy of its arrangements. The products apart have no energy here, so no rise to them is counted.", "°C": [200, 300, 400], "forward": {"rev-vdW-DF2_zero_point_change_to_the_top_eV": -0.13, "rev-vdW-DF2_prefactor_over_the_top_at_300_°C_per_s": "1.7e+12", "log10_rate_constant_per_s": {"rev-vdW-DF2": [2.6, 4.3, 5.5], "r²SCAN+rVV10": [3.0, 4.6, 5.8], "optB88-vdW": [2.1, 3.9, 5.2], "RPBE": [1.7, 3.5, 4.9], "range": [1.3, 1.1, 0.9], "range_without_RPBE": [0.9, 0.7, 0.6]}}, "from_the_gas": {"about": "Of an ideal gas that is trapped at every collision, and then either leaves or takes this step, on 15 sites a nm². It assumes a free way to where the path begins, which may be a ready hole in the layer, so the real chance may be orders of magnitude lower.", "collisions_per_site_and_s_at_10_Pa": [4500.0, 4100.0, 3800.0], "log10_chance_per_collision_if_the_way_in_is_free": {"rev-vdW-DF2": [0.0, 0.0, 0.0], "r²SCAN+rVV10": [0.0, 0.0, 0.0], "optB88-vdW": [0.0, 0.0, 0.0], "RPBE": [-17.7, -16.0, -14.8], "range": [17.7, 16.0, 14.8], "range_without_RPBE": [0.0, 0.0, 0.0]}}}, "in_rev-vdW-DF2": {"apart": {"Ir(CH2CHCH2)(CO)3*": "Ir to 3 Ir; C to 1 Ir (×5)"}, "along_the_path": {"before": {"eV_against_the_top_on_the_structures_mesh": -0.93, "parting_C2–H4_Å": 1.1, "bonded": "Ir to 4 Ir; C to 1 Ir (×5)"}, "top": {"eV_against_the_top_on_the_structures_mesh": 0.0, "parting_C2–H4_Å": 1.6, "bonded": "Ir to 4 Ir; C to 1 Ir (×6); H to 1 Ir"}, "after": {"eV_against_the_top_on_the_structures_mesh": -0.54, "parting_C2–H4_Å": 2.46, "bonded": "Ir to 4 Ir; C to 1 Ir (×6); H to 2 Ir"}}, "at_the_top": {"bonds_to_the_slab_Å": {"Ir1–Ir(s)": [2.62, 2.75, 2.81, 2.97], "C2–Ir(s)": [2.22], "H4–Ir(s)": [1.6], "C5–Ir(s)": [2.14], "C7–Ir(s)": [2.15], "C10–Ir(s)": [2.0], "C12–Ir(s)": [1.97], "C14–Ir(s)": [2.0]}, "own_bonds_Å": {"Ir1–C2": 2.05, "C2–C5": 1.48, "C5–C7": 1.44, "Ir1–C10": 2.04, "C10–O11": 1.19, "Ir1–C12": 2.08, "C12–O13": 1.2, "Ir1–C14": 2.08, "C14–O15": 1.19}, "bader_charge_e": -0.76, "bader_charges_e": {"Ir1": 0.46, "C2": -0.23, "C5": -0.06, "C7": -0.12, "C10": 0.79, "O11": -1.09, "C12": 0.77, "O13": -1.1, "C14": 0.78, "O15": -1.11}, "work_function_eV": {"the_layer_alone": 3.64, "with_it": 4.17}, "wavenumbers_cm-1": "641i 73 76 98 108 124 133 153 236 248 262 273 307 344 381 399 406 416 435 449 480 498 528 535 565 634 732 752 833 909 945 976 1072 1159 1190 1316 1426 1705 1727 1777 2093 2882 2991 3026 3081", "to_the_nearest_spectators_Å": ["H4–N(l) 2.27", "O15–H(l) 2.54", "C12–N(l) 2.62"]}}, "doubts": ["Some of these results are doubtful; see the notes after them."], "notes_on_the_results": {"doubts": ["In rev-vdW-DF2 2 of 7 starts of Ir(CH2CHCH2)(CO)3* didn't stay as they were. The lowest of those became Ir(CH2CHCH2)(CO)2* + CO*, 0.10 eV above the given state, which may be short-lived.", "On PET-MAD 8 of 56 starts of Ir(CH2CHCH2)(CO)3* broke up, so it may split where it reaches the slab, as most of those starts put it in a ready hole in the layer. Its state is only the lowest that stayed whole.", "In rev-vdW-DF2 2 of 6 starts of Ir(CH2CHCH2)(CO)3* on the clean face didn't stay as they were. The lowest of those became Ir(CH2CHCH2)(CO)* + 2 CO*, 1.50 eV below the given state, which may be short-lived.", "On PET-MAD 45 of 112 starts of Ir(CH2CHCH2)(CO)3* on the clean face broke up, so it may split as it lands. Its state is only the lowest that stayed whole.", "The top, with the layer, moves an atom of the slab by about 0.87 Å, so it doesn't simply lie on the face as that was cut."]}, "run_times": ["a search for a fragment's layers with the learned potential PET-MAD (200 atoms): 4,865 s on 16 vCPUs (AMD EPYC).", "anneals by molecular dynamics, and relaxations with a learned potential, and not DFT (148 atoms): 34 s on one shared H100.", "relaxations with a learned potential, and not DFT (148 atoms): 1 s on one shared H100.", "rev-vdW-DF2 relaxation of a slab in our DFT code, 5 runs (148 atoms): 391 to 1,111 s each on 16 vCPUs (AMD EPYC, Intel Xeon).", "rev-vdW-DF2 single point on a slab in our DFT code, with a search for lower electronic states, 3 runs (148 to 163 atoms): 69 to 599 s each on 16 vCPUs (AMD EPYC, Intel Xeon).", "a search for a fragment's poses with the learned potential PET-MAD (135 atoms): 3,996 s on 16 vCPUs (Intel Xeon).", "a search for a step's saddles with the learned potential PET-MAD, 3 runs (135 to 163 atoms): 2,052 to 2,915 s each on 16 vCPUs (AMD EPYC, Intel Xeon).", "a search for a fragment's poses among spectators with the learned potential PET-MAD (163 atoms): 2,170 s on 16 vCPUs (AMD EPYC).", "rev-vdW-DF2 search for a saddle and its ends in our DFT code, with the learned potential PET-MAD choosing the steps, 2 runs (163 atoms): 4,972 to 6,449 s each on 16 vCPUs (AMD EPYC).", "r²SCAN+rVV10 single point on a slab in our DFT code, with a search for lower electronic states, 2 runs (148 to 163 atoms): 259 to 381 s each on 16 vCPUs (AMD EPYC, Intel Xeon).", "optB88-vdW single point on a slab in our DFT code, with a search for lower electronic states, 2 runs (148 to 163 atoms): 145 to 261 s each on 16 vCPUs (AMD EPYC, Intel Xeon).", "RPBE single point on a slab in our DFT code, with a search for lower electronic states, 2 runs (148 to 163 atoms): 81 to 83 s each on 16 vCPUs (AMD EPYC).", "rev-vdW-DF2 force constants of an adsorbate by finite differences in our DFT code, 3 runs (163 atoms): 1,323 to 1,731 s each on 16 vCPUs (AMD EPYC)."]}